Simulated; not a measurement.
{"formula": "Tl4Ni7(PO4)6", "space_group": "Cm", "property": "relaxed structure and formation energy", "method": {"name": "r²SCAN+U (U = 2.4 eV on Ni)", "program": "our DFT code", "known_error": "On oxides and halides with a U in our tests, it missed measured formation enthalpies by 0.03 eV per atom and volumes by 1% on average. Its competing phases and elements may have used any of our builds. Put on one zero, their energies agreed within 0.13 meV per atom in nine of ten, but about one magnetic run in fifty ended in another state."}, "notes": ["A learned potential took the relaxation's first steps, and DFT finished it. No distortion of lower symmetry was looked for, except any that an order of spins or orbitals brings, so the crystal may be unstable against one.", "The values with spin–orbit coupling rest on a further run, with no atom moved and the spins started along c. All the others leave it out. In our tests on six compounds, our DFT code and VASP differed by 0.01 eV per atom on average in the coupling's effect on the formation energy.", "The hull is built from a list of measured and predicted phases of these elements, in the same method. Most of those were relaxed by a learned potential and then loosely by DFT, which in a few left the potential's cell as it was.", "The energies of the metals with a U, and of O₂, F₂ and Cl₂, each have a shift that is fitted to measured formation enthalpies.", "A label such as Tl1 counts that element's sites, in the structure's order.", "The formation energy is relative to hcp Tl, Ni's fitted energy, black P (measured enthalpies usually start from red P or else from white P, which lies higher) and O₂'s fitted energy.", "Our list of phases has no other structure of this formula, so none was compared.", "Its gap is called direct or indirect in the zone of the magnetic cell, which is twice as large as the crystal's primitive cell and folds its bands.", "In our tests on oxides of divalent Mn or Ni, the gap in r²SCAN with a U was mostly too narrow, by up to 1.8 eV.", "With spin–orbit coupling a gap in r²SCAN+U is usually too narrow, so it needn't be nearer the real one than the gap without.", "r²SCAN+U can choose the wrong magnetic order, or give one to a crystal that really has none."], "caution": "Some of these results are doubtful; see the notes after them.", "structure": {"cell": {"a": 10.744, "b": 14.313, "c": 6.699, "beta": 103.48}, "sites": [["Tl", "2a", 0, 0, 0], ["Tl", "2a", 0.3855, 0, 0.0252], ["Tl", "4b", 0.1794, 0.3856, 0.9708], ["Ni", "2a", 0.3015, 0, 0.5042], ["Ni", "4b", 0.1275, 0.1897, 0.6783], ["Ni", "4b", 0.298, 0.3797, 0.4945], ["Ni", "4b", 0.4666, 0.1965, 0.3186], ["P", "2a", 0.6009, 0, 0.4962], ["P", "2a", 0.9956, 0, 0.4927], ["P", "4b", 0.209, 0.1924, 0.23], ["P", "4b", 0.3841, 0.2004, 0.7706], ["O", "2a", 0.1105, 0, 0.4008], ["O", "2a", 0.4946, 0, 0.6082], ["O", "2a", 0.7382, 0, 0.6413], ["O", "2a", 0.8646, 0, 0.3329], ["O", "4b", 0.1015, 0.4094, 0.3664], ["O", "4b", 0.1068, 0.2032, 0.357], ["O", "4b", 0.1494, 0.1831, 0.0022], ["O", "4b", 0.2875, 0.2841, 0.7182], ["O", "4b", 0.295, 0.1141, 0.7026], ["O", "4b", 0.3024, 0.2797, 0.2778], ["O", "4b", 0.3039, 0.1102, 0.3018], ["O", "4b", 0.4469, 0.1924, 0.9975], ["O", "4b", 0.4868, 0.21, 0.6428], ["O", "4b", 0.4905, 0.4109, 0.6248]], "relaxed_in": "r²SCAN+U (U = 2.4 eV on Ni)", "before_relaxation": {"source": "a measured one from the Crystallography Open Database", "space_group": "Cm", "cell": {"a": 10.711, "b": 14.275, "c": 6.688, "beta": 103.5}, "sites": [["Tl", "2a", 0, 0, 0], ["Tl", "2a", 0.3853, 0, 0.0238], ["Tl", "4b", 0.1829, 0.3863, 0.9717], ["Ni", "2a", 0.3034, 0, 0.5037], ["Ni", "4b", 0.1303, 0.1894, 0.6794], ["Ni", "4b", 0.3003, 0.3792, 0.4962], ["Ni", "4b", 0.4692, 0.1962, 0.3179], ["P", "2a", 0.6035, 0, 0.4951], ["P", "2a", 0.9977, 0, 0.4935], ["P", "4b", 0.2111, 0.1926, 0.2301], ["P", "4b", 0.3869, 0.2005, 0.7712], ["O", "2a", 0.1124, 0, 0.3946], ["O", "2a", 0.499, 0, 0.6062], ["O", "2a", 0.7405, 0, 0.6407], ["O", "2a", 0.8705, 0, 0.3305], ["O", "4b", 0.1038, 0.4101, 0.3633], ["O", "4b", 0.1097, 0.2039, 0.3565], ["O", "4b", 0.1521, 0.1827, 0.0023], ["O", "4b", 0.2934, 0.2844, 0.7203], ["O", "4b", 0.2987, 0.1141, 0.7036], ["O", "4b", 0.3054, 0.2793, 0.276], ["O", "4b", 0.3074, 0.1099, 0.303], ["O", "4b", 0.4499, 0.1924, 0.9954], ["O", "4b", 0.4894, 0.2096, 0.6452], ["O", "4b", 0.4947, 0.4119, 0.6278]]}}, "values": {"formation_energy_eV_per_atom": -1.935, "energy_above_hull_meV_per_atom": 5, "band_gap_eV": 3.45, "gap_is_direct": false, "least_direct_gap_eV": 3.47, "density_g_per_cm3": 5.96, "volume_Å3_per_atom": 12.22, "magnetic_order": "antiferromagnetic", "kind_of_order_is_decided_in_this_method": true, "net_moment_μB_per_formula_unit": 0.0, "formation_energy_with_spin_orbit_eV_per_atom": -1.917, "band_gap_with_spin_orbit_eV": 3.33, "dimensions_of_bonding": 3, "is_polar": true, "nearest_neighbours_Å": {"P–O": 1.5, "Ni–O": 2.01, "Tl–O": 2.65}, "neighbours": {"Tl1": "6 O at 2.67 to 3.07 Å [1 more O at 3.25 Å]", "Tl2": "8 O at 2.70 to 3.13 Å [1 more O at 3.27 Å]", "Tl3": "9 O at 2.65 to 3.21 Å and 1 Tl at 3.27 Å", "Ni1 and Ni2": "6 O at 2.01 to 2.15 Å [NiO₆ octahedron, angles 70 to 103°]", "Ni3 and Ni4": "6 O at 2.05 to 2.24 Å [NiO₆ octahedron, angles 69 to 105°]", "P1, P2, P3 and P4": "4 O at 1.50 to 1.59 Å", "O1": "1 P at 1.50 Å, 1 Ni at 2.01 Å (P–O–Ni 137°) and 1 Tl at 2.67 Å", "O2": "1 P at 1.51 Å and 1 Ni at 2.03 Å (P–O–Ni 131°)", "O3 and O5": "1 P at 1.56 to 1.57 Å, 2 Ni at 2.07 to 2.15 Å and 2 Tl at 2.93 to 3.13 Å", "O4, O8, O9, O10, O11 and O14": "1 P at 1.56 to 1.59 Å, 2 Ni at 2.03 to 2.24 Å and 1 Tl at 2.65 to 2.93 Å", "O6": "1 P at 1.55 Å and 2 Ni at 2.05 and 2.12 Å", "O7 and O12": "1 P at 1.52 Å, 1 Ni at 2.11 to 2.13 Å (P–O–Ni 159 to 160°) and 2 Tl at 2.78 to 3.07 Å", "O13": "1 P at 1.55 Å, 2 Ni at 2.06 and 2.14 Å and 1 Tl at 2.98 Å"}, "shortest_distances_of_other_pairs_Å": {"Ni–Ni": 3.08, "Tl–P": 3.24, "Tl–Ni": 3.39}, "lowest_mixture_of_other_formulas": [{"formula": "TlNiPO4", "space_group": "R-3", "share_of_atoms": 0.683, "formation_energy_eV_per_atom": -1.914, "structure_is_by_analogy": true}, {"formula": "Ni3(PO4)2", "space_group": "P2_1/c", "share_of_atoms": 0.317, "formation_energy_eV_per_atom": -1.996, "structure_is_from": "the Materials Project"}], "energy_above_that_mixture_meV_per_atom": 5}, "measured": ["Measured at an unlisted temperature: a = 10.711 Å, b = 14.275 Å, c = 6.688 Å and β = 103.50° (Panahandeh and Jung, Zeitschrift für anorganische und allgemeine Chemie 629, 1651, 2003; COD 1533949). The relaxed volume is 0.8% larger. In the measured cell, the relaxed fractional coordinates put every atom within 0.04 Å of its measured place.", "Measured: volume 12.13 Å³/atom (diffraction)."], "notes_on_the_results": {"notes": ["Through its 6 O, Tl1 shares edges with 2 Ni and 2 P, and corners with 4 Tl (Tl–O–Tl 76 to 156°), 5 Ni and 2 P. Through its 8 O, Tl2 shares faces with 2 Ni, edges with 2 Tl, 2 Ni and 3 P, and corners with 4 Ni and 2 P. Through its 9 O, Tl3 shares faces with 1 Tl and 2 Ni, edges with 1 Tl, 2 Ni and 3 P, and corners with 2 Tl, 5 Ni and 3 P. Through its 6 O, each Ni shares a face with 0 to 1 Tl, edges with 1 to 2 Tl, 0 to 1 Ni and 0 to 2 P, and corners with 1 to 5 Tl, 3 to 4 Ni (Ni–O–Ni 118 to 123°) and 2 to 6 P. Through its 4 O, each P shares edges with 1 to 3 Tl and 1 to 2 Ni, and corners with 1 to 2 Tl and 3 to 5 Ni.", "The relaxed crystal is itself among the listed phases, one from the Materials Project, and the Materials Project or the COD lists a sample in its space group.", "Occupations of the d shells' natural orbitals, out of 1 for each spin, with U = 2.4 eV on Ni: Ni1, majority 1.00 × 4, 0.99 and minority 1.00 × 3, 0.12, 0.11; Ni2, majority 1.00 × 5 and minority 1.00 × 3, 0.14, 0.11; Ni3, majority 1.00 × 5 and minority 1.00 × 3, 0.13, 0.12; Ni4, majority 1.00 × 5 and minority 1.00 × 3, 0.13, 0.11.", "Its band edges weren't searched for again with spin–orbit coupling, so its gap with that may be too wide."]}, "run_times": {"relaxation_and_ground_state": ["The learned potential PET-OMat, first guess at the structure, which DFT may not use (41 atoms): 12 s on 4 vCPUs (AMD EPYC).", "Our DFT code, r²SCAN+U single point (41 atoms, 24 k-points, spin-polarised): 1.8 min on 4 vCPUs (Intel Xeon 6975P-C).", "Our DFT code, r²SCAN+U relaxation (41 atoms, 24 k-points, spin-polarised, 6 steps): 4.1 min on 4 vCPUs (Intel Xeon 6975P-C).", "Our DFT code, r²SCAN+U relaxation (41 atoms, 90 k-points, spin-polarised, 2 steps): 81 s on 16 vCPUs (AMD EPYC).", "Our DFT code, r²SCAN+U relaxation (41 atoms, 96 k-points, spin-polarised, 2 steps): 8 s on one H100 GPU.", "Our DFT code, r²SCAN+U single point (41 atoms, 24 k-points, light settings): 46 s on 4 vCPUs (AMD EPYC).", "Our DFT code, r²SCAN+U single point, 52 runs (spin-polarised, light settings): from 20 s (41 atoms, 24 k-points) to 43 s (82 atoms, 12 k-points) on 16 vCPUs, summing to 25 min.", "Our DFT code, r²SCAN+U relaxation, 2 runs (spin-polarised, 3 steps): 2.2 min (41 atoms, 96 k-points) and 4.0 min (82 atoms, 48 k-points) on 16 vCPUs (AMD EPYC).", "Our DFT code, r²SCAN+U single point with band energies, 4 runs (82 atoms, spin-polarised): from 60 s (8 k-points, bands at 13 k-points) to 7.2 min (48 k-points, bands at 67 k-points) on 16 vCPUs (AMD EPYC), summing to 18 min.", "Our DFT code, r²SCAN+U+SOC single point with band energies (82 atoms, 8 k-points, bands at 13 k-points): 4.5 min on 16 vCPUs (AMD EPYC).", "Together these used 15 vCPU-hours and 8 s of an H100."]}}